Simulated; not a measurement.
{"formula": "Mn2AlB2", "space_group": "Cmmm", "property": "core-level shift in X-ray photoemission", "of": {"line": "Al 2p", "reference": "aluminium, in space group 225"}, "method": {"name": "r²SCAN without spin–orbit coupling, with a core electron lifted to the Fermi level on one atom in a supercell of 60 atoms, and the valence electrons relaxed (ΔSCF). Our own script subtracts the reference crystal's result", "program": "VASP 6.6.1", "known_error": "Our only tests on magnets were ten lines of Fe, Co, Ni, NiO, Co₃Sn₂S₂, CuBi₂O₄ and VN (to which r²SCAN gives moments), of which divalent Cu's lay 1.5 eV below the measured one, and the others from 0.7 below to 0.4 above, while in ionic oxides without moments most lines were about 1 eV too high."}, "notes": ["The spins were started in the crystal's antiferromagnetic order. The reference, aluminium, is calculated with no moments allowed, so any shift includes what the moments themselves do.", "A positive shift is a higher binding energy than the reference's. The initial-state part is from the level's depth in the ground state, and the screening part is positive where the hole is screened less well than in the reference. Satellites, vibrations and surfaces are left out.", "The level's depth is from the crystal's own cell, and the screening part from two runs of the supercell with the same settings, with the hole and without. There the hole's atom is a species of its own, and the others may have softer PAW files.", "The reference was calculated at its measured structure.", "The remaining notes are on the crystal's structure and ground state.", "r²SCAN can give a metal moments that are too large, or that the real one lacks, and can choose the wrong order."], "values": {"binding_energy_from_the_fermi_level_eV": 72.42, "binding_energy_shift_eV": -0.28, "initial_state_part_eV": -0.71, "screening_part_eV": 0.43, "counted_from": "the Fermi level", "reference_counted_from": "the Fermi level"}, "structure": {"cell": {"a": 2.965, "b": 11.079, "c": 2.921}, "sites": [["Mn", "4i", 0, 0.1442, 0], ["Al", "2c", 0.5, 0, 0.5], ["B", "4j", 0, 0.2924, 0.5]], "relaxed_in": "r²SCAN", "starting_structure": "a measured one from the Crystallography Open Database"}, "ground_state": {"method": "r²SCAN", "program": "our DFT code", "energy_above_hull_meV_per_atom": 0, "magnetic_order": "antiferromagnetic"}, "run_times": {"this_property": ["VASP, r²SCAN ground state with its core levels, 2 runs: 12 s (1 atom, 23×23×23 k-mesh) and 2.8 min (10 atoms, 1,120 k-points, spin-polarised) on 16 vCPUs (AMD EPYC).", "VASP, r²SCAN ΔSCF core-level binding energy from a ground state and a core-hole run, 2 runs: 77 s (27 atoms, 4×4×4 k-mesh) and 15 min (60 atoms, 45 k-points, spin-polarised) on 16 vCPUs.", "Together these used 5.1 vCPU-hours.", "Its runs, timed or not, include those on its reference."]}}